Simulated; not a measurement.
{"series": "Core levels after a step on amorphous SiO₂ with 4.1 OH per nm²: first M(C₅H₅)(NMe₂)₃ binds at O–H and loses NMe₂ as HNMe₂; then the grafted group loses NMe₂ as HNMe₂ to another O–H; and in this step the grafted group loses NMe₂ as HNMe₂ to another O–H", "what_changes": "the central atom M", "about": "These values are gathered from the members' own records, and the series may have further members that aren't given here. A pair of members is compared in the methods that have both. The methods disagree on it if two put it in opposite orders, each by more than any stated margin, and it's otherwise too close to tell if one is within that margin. Signs are counted likewise. A percentage is null where the mean size is within the margin. Agreement between methods doesn't show that they're right.", "quantities": [{"quantity": "C 1s binding energy from the clean face's vacuum level, in eV", "methods_and_checks": ["Plane-wave PAW DFT in VASP 6.6.1, as the difference of total energies with and without a core hole, corrected on a surface for the hole's periodic images. Each functional takes the same structure, which r²SCAN+rVV10 in our DFT code relaxed, mostly from a learned potential's proposal. Each element's binding energies are tied to one measured line, so the functionals' agreement on their size shows little, and it's their changes between members that test them. The runs have a frozen core, and on our test molecules r²SCAN's 2p shifts of Al, Si, P and S were on average 6 to 7% larger than all-electron PySCF's, by up to 0.6 eV, and some metals' were off by as large a share or more. A small shift whose initial- and final-state parts nearly cancel can be off by a larger one. A member with unlike atoms of an element gives the sort that its note names. Unless the quantity names an element, that atom can be of another element from one member to the next, as the one that binds comes first. Outside metals each face has its own zero, its vacuum level, so a change of binding energy between faces includes that of their potentials, and spectra wouldn't show it as it stands. Members can differ in their site and coverage, and their own records have the known errors."], "members": [{"member": "Hf", "note": "1s of C in C5H5Hf, bonded to H, 2 C and Hf; its sort is unchecked against measurements", "r²SCAN": 290.6, "HSE06": 290.72, "PBEsol": 290.63}, {"member": "Zr", "note": "1s of C in C5H5Zr, bonded to H, 2 C and Zr; its sort is unchecked against measurements", "r²SCAN": 290.54, "HSE06": 290.68, "PBEsol": 290.57}], "agreement": {"margin": 0.1, "all methods": {"on_each_member's_sign": {"agree": 2, "disagree": 0}, "on_each_pair's_order": {"agree": 0, "disagree": 0, "too_close_to_tell": 1}}, "HSE06 against r²SCAN": {"on_each_member's_sign": {"agree": 2, "disagree": 0}, "on_each_pair's_order": {"agree": 0, "disagree": 0, "too_close_to_tell": 1}, "mean_difference": 0.13, "mean_absolute_difference_as_percent_of_the_mean_size": 0.0, "mean_absolute_difference_in_changes_between_members_as_percent_of_their_mean_size": null}, "PBEsol against r²SCAN": {"on_each_member's_sign": {"agree": 2, "disagree": 0}, "on_each_pair's_order": {"agree": 0, "disagree": 0, "too_close_to_tell": 1}, "mean_difference": 0.03, "mean_absolute_difference_as_percent_of_the_mean_size": 0.0, "mean_absolute_difference_in_changes_between_members_as_percent_of_their_mean_size": null}}}, {"quantity": "shift from the substrate's own line, of a surface atom that the species has changed, in eV", "methods_and_checks": ["Plane-wave PAW DFT in VASP 6.6.1, as the difference of total energies with and without a core hole, corrected on a surface for the hole's periodic images. Each functional takes the same structure, which r²SCAN+rVV10 in our DFT code relaxed, mostly from a learned potential's proposal. Each element's binding energies are tied to one measured line, so the functionals' agreement on their size shows little, and it's their changes between members that test them. The runs have a frozen core, and on our test molecules r²SCAN's 2p shifts of Al, Si, P and S were on average 6 to 7% larger than all-electron PySCF's, by up to 0.6 eV, and some metals' were off by as large a share or more. A small shift whose initial- and final-state parts nearly cancel can be off by a larger one. A member with unlike atoms of an element gives the sort that its note names. Unless the quantity names an element, that atom can be of another element from one member to the next, as the one that binds comes first. Outside metals each face has its own zero, its vacuum level, so a change of binding energy between faces includes that of their potentials, and spectra wouldn't show it as it stands. Members can differ in their site and coverage, and their own records have the known errors."], "members": [{"member": "Hf", "note": "1s of surface O bonded to Si, and to Hf of the species; its sort is unchecked against measurements", "r²SCAN": -1.13, "HSE06": -1.1, "PBEsol": -1.03}, {"member": "Zr", "note": "1s of surface O bonded to Si, and to Zr of the species; its sort is unchecked against measurements", "r²SCAN": -1.27, "HSE06": -1.25, "PBEsol": -1.18}], "agreement": {"margin": 0.1, "all methods": {"on_each_member's_sign": {"agree": 2, "disagree": 0}, "on_each_pair's_order": {"agree": 1, "disagree": 0}}, "HSE06 against r²SCAN": {"on_each_member's_sign": {"agree": 2, "disagree": 0}, "on_each_pair's_order": {"agree": 1, "disagree": 0}, "mean_difference": 0.025, "mean_absolute_difference_as_percent_of_the_mean_size": 2.1, "mean_absolute_difference_in_changes_between_members_as_percent_of_their_mean_size": 7.1}, "PBEsol against r²SCAN": {"on_each_member's_sign": {"agree": 2, "disagree": 0}, "on_each_pair's_order": {"agree": 1, "disagree": 0}, "mean_difference": 0.095, "mean_absolute_difference_as_percent_of_the_mean_size": 7.9, "mean_absolute_difference_in_changes_between_members_as_percent_of_their_mean_size": 7.1}}}]}